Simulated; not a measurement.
{"formula": "K3CePu3Se8", "space_group": "R-3m", "property": "plasma frequency and Fermi velocity", "method": {"name": "r²SCAN+rVV10", "program": "The DFT code and BoltzTraP2 26.3.1", "known_error": "In our tests on 28 metals, its plasma frequencies missed the measured ones by 13% in the median and were mostly too high, most of all in the magnets Fe and FeSn, at 1.7 and 2.6 times the measured."}, "notes": ["BoltzTraP2 interpolated the bands from 146 irreducible k-points. The sums over the Fermi surface are at 300 K, without spin–orbit coupling. The plasma frequency is Drude's, unscreened. All electrons are taken to have one mean free path λ, which isn't calculated. Correlations that make electrons heavier are left out.", "In reality an actinide's 5f bands are much changed by spin–orbit coupling and by correlation, which are left out, so these figures are only a rough guide wherever those bands reach the Fermi level.", "These are the figures of the magnetic order that is given, and can change much with that order.", "Where Ce's 4f states lie at the Fermi level, their correlation can make the real velocity and plasma frequency far lower.", "The remaining notes are on the crystal's structure and ground state.", "r²SCAN leaves the 4f electron of trivalent Ce at the Fermi level, which can make an insulator a metal. A partly filled 4f shell has several states in r²SCAN, and a calculation can end in one that is up to 0.1 eV per atom above the lowest.", "A partly filled 5f shell has several states in r²SCAN, and a calculation can end in one that is up to 0.1 eV per atom above the lowest, with another gap and another ranking of the magnetic orders.", "r²SCAN+rVV10 can give a metal moments that are too large, or that the real one lacks, and can choose the wrong order."], "caution": "Some of these results are doubtful; see the notes after them.", "values": {"plasma_frequency_eV": 0.23, "rms_fermi_velocity_1e5_m_per_s": 0.22, "resistivity_times_mean_free_path_1e-16_ohm_m2": 275, "lowest_plasma_frequency_eV": 0.03, "highest_plasma_frequency_eV": 0.28, "resistivity_times_mean_free_path_along_best_axis_1e-16_ohm_m2": 187, "resistivity_times_mean_free_path_along_worst_axis_1e-16_ohm_m2": null, "spin_polarisation_of_current_percent": 100}, "structure": {"cell": {"a": 8.509, "c": 22.708}, "sites": [["K", "9d", 0.5, 0, 0.5], ["Ce", "3a", 0, 0, 0], ["Pu", "9e", 0.5, 0, 0], ["Se", "6c", 0, 0, 0.2634], ["Se", "18h", 0.1659, 0.8341, 0.5982]], "relaxed_in": "r²SCAN+rVV10", "starting_structure": "a calculated one from the Alexandria database"}, "ground_state": {"method": "r²SCAN+rVV10", "program": "dft", "energy_above_hull_meV_per_atom": 25, "magnetic_order": "ferromagnetic", "kind_of_order_is_decided_in_this_method": false}, "notes_on_the_results": {"notes": ["The plasma frequency is 0.28 eV in the ab plane and 0.03 along c, with a root mean square of 0.23.", "The resistivity times λ is 187 × 10⁻¹⁶ Ω m² in the ab plane and 4800 along c, with a harmonic mean of 275. A product of over 999 isn't given as a value, since it is only rough, and the k-mesh's noise can make it far too low.", "The mean plasma frequency is 0.23 eV for the majority spin and 0.00 eV for the minority spin, which add in squares. In these sums the two spins have 1.38 and 0.00 states per eV and atom. With one relaxation time, the current's spin polarisation is 100%, in favour of the majority spin.", "A plasma frequency under 0.2 eV may be mostly the k-mesh's noise.", "The remaining notes are on the crystal's structure and ground state.", "The ground state's moments on plutonium are the spins alone, without the orbital moments that spin–orbit coupling brings. The real moments on plutonium, and their order, may be quite different, or they may vanish.", "The magnetic order is undecided, since the lowest states are too close to rank with confidence.", "The ground state's Fermi level lies less than 0.1 eV below a gap of about 0.5 eV, with 1 hole between them for every 15 atoms. r²SCAN puts the filled 5f levels of plutonium too high and the empty ones too low, which can close a gap, and then makes its magnetic order unreliable.", "Spin–orbit coupling takes the ground state's density of states at the Fermi level from 0.90 to 1.73 per eV per atom. So large a change may come from a sharp peak, and is then unreliable."]}, "run_times": {"this_property": ["r²SCAN+rVV10 single point with band energies, 5 runs (15 atoms, 256 k-points, spin-polarised): from 3.5 min (bands at 28 k-points) to 7.1 min (bands at 146 k-points) on 16 vCPUs (Intel Xeon), summing to 25 min.", "BoltzTraP2, band interpolation and Boltzmann transport, 3 runs (15 atoms, 7 bands): from 3 s (28 irreducible k-points) to 3 s (146 irreducible k-points) on 4 vCPUs, summing to 9 s.", "Together these used 6.8 vCPU-hours."]}}